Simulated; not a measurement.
{"series": "Permittivity and gap: rutile TiO₂, as a (101) film under biaxial strain", "what_changes": "the strain", "about": "These values are gathered from the members' own records, and the series may have further members that aren't given here. A pair of members is compared in the methods that have both. The methods disagree on it if two put it in opposite orders, each by more than any stated margin, and it's otherwise too close to tell if one is within that margin. Signs are counted likewise. A percentage is null where the mean size is within the margin. Agreement between methods doesn't show that they're right.", "quantities": [{"quantity": "1000 over the static permittivity normal to the film", "methods_and_checks": ["DFT in VASP at 0 K, in small ordered cells, from structures that the learned potential PET-MAD proposed. Each functional has its own relaxations. A ferroelectric cell's permittivity is that of one frozen domain. So a dopant or strain that makes it more polar can lower it here, and yet raise it at room temperature, by bringing the Curie point nearer. No such permittivity has a check against measurements. Of the checks against measurements that bear on such cells, r²SCAN+rVV10 passed 1 and missed 3, as the members' records say. Undoped rutile TiO₂ is much too soft here. Its permittivity in r²SCAN+rVV10 is about 270 along a and 440 along c, against a measured 90 and 167 at room temperature, and 115 and 251 at 4 K (Samara and Peercy). So it probably turns polar too readily with strain or dopants. In PBEsol even the stress-free crystal distorts, by its vibration at (½, ½, ¼), which the real one doesn't."], "members": [{"member": "−3%", "r²SCAN+rVV10": 3.5, "PBEsol": 1.9, "LDA": 4.1}, {"member": "−2%", "note": "Its own record lists a doubt.", "r²SCAN+rVV10": 3.4, "PBEsol": 1.8, "LDA": 4.1}, {"member": "−1%", "note": "Its own record lists a doubt.", "r²SCAN+rVV10": 3.1, "PBEsol": 1.4, "LDA": 3.9}, {"member": "−0.5%", "note": "Its own record lists a doubt.", "r²SCAN+rVV10": 2.8, "PBEsol": 1.1, "LDA": 3.7}, {"member": "0%", "note": "Its own record lists a doubt.", "r²SCAN+rVV10": 2.6, "PBEsol": 1.4, "LDA": 3.4}, {"member": "+0.5%", "note": "Its own record lists a doubt.", "r²SCAN+rVV10": 2.3, "PBEsol": 1.8, "LDA": 3.0}, {"member": "+1%", "note": "Its own record lists a doubt.", "r²SCAN+rVV10": 2.9, "PBEsol": 2.3, "LDA": 2.5}, {"member": "+2%", "note": "Its own record lists a doubt.", "r²SCAN+rVV10": 4.1, "PBEsol": 3.5, "LDA": 2.6}, {"member": "+3%", "note": "Its own record lists a doubt.", "r²SCAN+rVV10": 5.6, "PBEsol": 5.2, "LDA": 3.9}], "agreement": {"margin": 0.3, "all methods": {"on_each_member's_sign": {"agree": 9, "disagree": 0}, "on_each_pair's_order": {"agree": 8, "disagree": 15, "too_close_to_tell": 13}}, "PBEsol against r²SCAN+rVV10": {"on_each_member's_sign": {"agree": 9, "disagree": 0}, "on_each_pair's_order": {"agree": 21, "disagree": 4, "too_close_to_tell": 11}, "mean_difference": -1.1, "mean_absolute_difference_as_percent_of_the_mean_size": 32.7, "mean_absolute_difference_in_changes_between_members_as_percent_of_their_mean_size": 60.2}, "LDA against r²SCAN+rVV10": {"on_each_member's_sign": {"agree": 9, "disagree": 0}, "on_each_pair's_order": {"agree": 15, "disagree": 7, "too_close_to_tell": 14}, "mean_difference": 0.1, "mean_absolute_difference_as_percent_of_the_mean_size": 26.7, "mean_absolute_difference_in_changes_between_members_as_percent_of_their_mean_size": 101.0}}}, {"quantity": "1000 over the mean static permittivity", "methods_and_checks": ["DFT in VASP at 0 K, in small ordered cells, from structures that the learned potential PET-MAD proposed. Each functional has its own relaxations. A ferroelectric cell's permittivity is that of one frozen domain. So a dopant or strain that makes it more polar can lower it here, and yet raise it at room temperature, by bringing the Curie point nearer. No such permittivity has a check against measurements. Of the checks against measurements that bear on such cells, r²SCAN+rVV10 passed 1 and missed 3, as the members' records say. Undoped rutile TiO₂ is much too soft here. Its permittivity in r²SCAN+rVV10 is about 270 along a and 440 along c, against a measured 90 and 167 at room temperature, and 115 and 251 at 4 K (Samara and Peercy). So it probably turns polar too readily with strain or dopants. In PBEsol even the stress-free crystal distorts, by its vibration at (½, ½, ¼), which the real one doesn't."], "members": [{"member": "−3%", "r²SCAN+rVV10": 5.3, "PBEsol": 3.3, "LDA": 6.0}, {"member": "−2%", "note": "Its own record lists a doubt.", "r²SCAN+rVV10": 5.0, "PBEsol": 3.1, "LDA": 5.8}, {"member": "−1%", "note": "Its own record lists a doubt.", "r²SCAN+rVV10": 4.2, "PBEsol": 2.4, "LDA": 5.2}, {"member": "−0.5%", "note": "Its own record lists a doubt.", "r²SCAN+rVV10": 3.7, "PBEsol": 1.8, "LDA": 4.7}, {"member": "0%", "note": "Its own record lists a doubt.", "r²SCAN+rVV10": 3.1, "PBEsol": 2.1, "LDA": 4.1}, {"member": "+0.5%", "note": "Its own record lists a doubt.", "r²SCAN+rVV10": 2.4, "PBEsol": 2.4, "LDA": 3.3}, {"member": "+1%", "note": "Its own record lists a doubt.", "r²SCAN+rVV10": 2.9, "PBEsol": 2.8, "LDA": 2.4}, {"member": "+2%", "note": "Its own record lists a doubt.", "r²SCAN+rVV10": 3.9, "PBEsol": 3.8, "LDA": 2.2}, {"member": "+3%", "note": "Its own record lists a doubt.", "r²SCAN+rVV10": 5.1, "PBEsol": 5.3, "LDA": 3.5}], "agreement": {"margin": 0.3, "all methods": {"on_each_member's_sign": {"agree": 9, "disagree": 0}, "on_each_pair's_order": {"agree": 12, "disagree": 16, "too_close_to_tell": 8}}, "PBEsol against r²SCAN+rVV10": {"on_each_member's_sign": {"agree": 9, "disagree": 0}, "on_each_pair's_order": {"agree": 20, "disagree": 5, "too_close_to_tell": 11}, "mean_difference": -0.956, "mean_absolute_difference_as_percent_of_the_mean_size": 25.3, "mean_absolute_difference_in_changes_between_members_as_percent_of_their_mean_size": 88.0}, "LDA against r²SCAN+rVV10": {"on_each_member's_sign": {"agree": 9, "disagree": 0}, "on_each_pair's_order": {"agree": 22, "disagree": 6, "too_close_to_tell": 8}, "mean_difference": 0.178, "mean_absolute_difference_as_percent_of_the_mean_size": 25.8, "mean_absolute_difference_in_changes_between_members_as_percent_of_their_mean_size": 96.9}}}, {"quantity": "the permittivity between fields of ±1 MV/cm normal to the film", "methods_and_checks": ["DFT in VASP at 0 K, in small ordered cells, from structures that the learned potential PET-MAD proposed. Each functional has its own relaxations. Of the checks against measurements that bear on such cells, r²SCAN+rVV10 passed none and missed 1, as the members' records say."], "members": [{"member": "−3%", "r²SCAN+rVV10": 235.0, "PBEsol": 308.0, "LDA": 214.0}, {"member": "−2%", "note": "Its own record lists a doubt.", "r²SCAN+rVV10": 240.0, "PBEsol": 314.0, "LDA": 212.0}, {"member": "−1%", "note": "Its own record lists a doubt.", "r²SCAN+rVV10": 252.0, "PBEsol": 329.0, "LDA": 220.0}, {"member": "−0.5%", "note": "Its own record lists a doubt.", "r²SCAN+rVV10": 261.0, "PBEsol": 346.0, "LDA": 228.0}, {"member": "0%", "note": "Its own record lists a doubt.", "r²SCAN+rVV10": 273.0, "PBEsol": 366.0, "LDA": 238.0}, {"member": "+0.5%", "note": "Its own record lists a doubt.", "r²SCAN+rVV10": 291.0, "PBEsol": 386.0, "LDA": 255.0}, {"member": "+1%", "note": "Its own record lists a doubt.", "r²SCAN+rVV10": 310.0, "PBEsol": 403.0, "LDA": 274.0}, {"member": "+2%", "note": "The field switches it in PBEsol. Its own record lists a doubt.", "r²SCAN+rVV10": 342.0, "PBEsol": 425.0, "LDA": 320.0}, {"member": "+3%", "note": "The field switches it in the LDA. Its own record lists a doubt.", "r²SCAN+rVV10": 198.0, "PBEsol": 420.0, "LDA": 346.0}], "agreement": {"margin": 9.6, "all methods": {"on_each_member's_sign": {"agree": 9, "disagree": 0}, "on_each_pair's_order": {"agree": 24, "disagree": 8, "too_close_to_tell": 4}}, "PBEsol against r²SCAN+rVV10": {"on_each_member's_sign": {"agree": 9, "disagree": 0}, "on_each_pair's_order": {"agree": 26, "disagree": 7, "too_close_to_tell": 3}, "mean_difference": 99.4, "mean_absolute_difference_as_percent_of_the_mean_size": 37.3, "mean_absolute_difference_in_changes_between_members_as_percent_of_their_mean_size": 75.9}, "LDA against r²SCAN+rVV10": {"on_each_member's_sign": {"agree": 9, "disagree": 0}, "on_each_pair's_order": {"agree": 24, "disagree": 8, "too_close_to_tell": 4}, "mean_difference": -10.6, "mean_absolute_difference_as_percent_of_the_mean_size": 16.3, "mean_absolute_difference_in_changes_between_members_as_percent_of_their_mean_size": 87.9}}}, {"quantity": "the gap, in eV", "methods_and_checks": ["DFT in VASP at 0 K, in small ordered cells, from structures that the learned potential PET-MAD proposed. Each functional has its own relaxations, but for the hybrids and any G₀W₀, which are on the r²SCAN+rVV10 structures. Of the checks against measurements that bear on such cells, HSE06 passed 1 and missed none, as the members' records say."], "members": [{"member": "−3%", "r²SCAN+rVV10": 2.22, "PBEsol": 1.83, "LDA": 1.81, "HSE06": 3.42, "dielectric-dependent hybrid": 2.99, "G₀W₀": 3.52}, {"member": "−2%", "note": "Its own record lists a doubt.", "r²SCAN+rVV10": 2.23, "PBEsol": 1.84, "LDA": 1.82, "HSE06": 3.42, "dielectric-dependent hybrid": 3.0}, {"member": "−1%", "note": "Its own record lists a doubt.", "r²SCAN+rVV10": 2.22, "PBEsol": 1.86, "LDA": 1.84, "HSE06": 3.42, "dielectric-dependent hybrid": 3.0, "G₀W₀": 3.55}, {"member": "−0.5%", "note": "Its own record lists a doubt.", "r²SCAN+rVV10": 2.21, "PBEsol": 1.86, "LDA": 1.84, "HSE06": 3.41, "dielectric-dependent hybrid": 3.01, "G₀W₀": 3.55}, {"member": "0%", "note": "Its own record lists a doubt.", "r²SCAN+rVV10": 2.21, "PBEsol": 1.87, "LDA": 1.84, "HSE06": 3.4, "dielectric-dependent hybrid": 3.0}, {"member": "+0.5%", "note": "Its own record lists a doubt.", "r²SCAN+rVV10": 2.21, "PBEsol": 1.88, "LDA": 1.84, "HSE06": 3.4, "dielectric-dependent hybrid": 3.0}, {"member": "+1%", "note": "Its own record lists a doubt.", "r²SCAN+rVV10": 2.22, "PBEsol": 1.9, "LDA": 1.84, "HSE06": 3.41, "dielectric-dependent hybrid": 3.03}, {"member": "+2%", "note": "Its own record lists a doubt.", "r²SCAN+rVV10": 2.27, "PBEsol": 1.95, "LDA": 1.87, "HSE06": 3.45, "dielectric-dependent hybrid": 3.1}, {"member": "+3%", "note": "Its own record lists a doubt.", "r²SCAN+rVV10": 2.32, "PBEsol": 2.01, "LDA": 1.92, "HSE06": 3.5, "dielectric-dependent hybrid": 3.2}], "agreement": {"margin": 0.02, "all methods": {"on_each_member's_sign": {"agree": 9, "disagree": 0}, "on_each_pair's_order": {"agree": 15, "disagree": 0, "too_close_to_tell": 21}}, "PBEsol against r²SCAN+rVV10": {"on_each_member's_sign": {"agree": 9, "disagree": 0}, "on_each_pair's_order": {"agree": 15, "disagree": 0, "too_close_to_tell": 21}, "mean_difference": -0.346, "mean_absolute_difference_as_percent_of_the_mean_size": 15.5, "mean_absolute_difference_in_changes_between_members_as_percent_of_their_mean_size": 95.5}, "LDA against r²SCAN+rVV10": {"on_each_member's_sign": {"agree": 9, "disagree": 0}, "on_each_pair's_order": {"agree": 15, "disagree": 0, "too_close_to_tell": 21}, "mean_difference": -0.388, "mean_absolute_difference_as_percent_of_the_mean_size": 17.4, "mean_absolute_difference_in_changes_between_members_as_percent_of_their_mean_size": 54.5}, "HSE06 against r²SCAN+rVV10": {"on_each_member's_sign": {"agree": 9, "disagree": 0}, "on_each_pair's_order": {"agree": 15, "disagree": 0, "too_close_to_tell": 21}, "mean_difference": 1.19, "mean_absolute_difference_as_percent_of_the_mean_size": 53.3, "mean_absolute_difference_in_changes_between_members_as_percent_of_their_mean_size": 24.2}, "dielectric-dependent hybrid against r²SCAN+rVV10": {"on_each_member's_sign": {"agree": 9, "disagree": 0}, "on_each_pair's_order": {"agree": 15, "disagree": 0, "too_close_to_tell": 21}, "mean_difference": 0.802, "mean_absolute_difference_as_percent_of_the_mean_size": 35.9, "mean_absolute_difference_in_changes_between_members_as_percent_of_their_mean_size": 104.5}, "G₀W₀ against r²SCAN+rVV10": {"on_each_member's_sign": {"agree": 3, "disagree": 0}, "on_each_pair's_order": {"agree": 0, "disagree": 0, "too_close_to_tell": 3}, "mean_difference": 1.32, "mean_absolute_difference_as_percent_of_the_mean_size": 59.7, "mean_absolute_difference_in_changes_between_members_as_percent_of_their_mean_size": null}}}]}